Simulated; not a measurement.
{"formula": "AmB4O8", "space_group": "C2/c", "property": "magnetic ordering temperature, exchange couplings and magnons", "method": {"name": "r²SCAN fit to collinear orders' energies, with a classical Monte Carlo", "program": "The DFT code and UppASD 6.0.2", "known_error": "Our tests had too few crystals with such spins to give its error."}, "notes": ["These values belong to the calculated collinear order, which may well not be the real one, and another order would have others.", "The couplings are from the energies of collinear orders, with the relaxed crystal held. 13 runs were made, in cells of up to 52 atoms. The k-meshes have 40 to 80 points.", "The Curie–Weiss temperature is much rougher than an ordering temperature, and can have the wrong sign where couplings compete.", "With the same couplings, quantum spins S would have mean-field and Curie–Weiss temperatures (S + 1)/S times as large as these classical ones.", "The remaining notes are on the crystal's structure and ground state.", "Nearly all the compounds of Am from which the hull is built are copies of like elements' compounds, so a missing competing phase is likelier than usual.", "A partly filled 5f shell has several states in r²SCAN, and a calculation can end in one that is up to 0.1 eV per atom above the lowest, with another gap and another ranking of the magnetic orders. In our tests against measurement, r²SCAN bound trivalent americium too weakly, by about 0.8 eV for each Am atom, and tetravalent by 0.4. So it can make americium divalent where it really isn't.", "r²SCAN puts the filled 5f levels of americium too high and the empty ones too low, so the real gap may be much wider than r²SCAN's, as it was by 1.5 to 2 eV in our tests of three dioxides.", "The ground state's two gaps alone don't show whether spin–orbit coupling has inverted the bands.", "With spin–orbit coupling a gap in r²SCAN is usually too narrow, unless the bands are inverted, so it needn't be nearer the real one than the gap without.", "r²SCAN can choose the wrong magnetic order, or give one to a crystal that really has none."], "caution": "Some of these results are doubtful; see the notes after them.", "structure": {"cell": {"a": 15.791, "b": 4.232, "c": 7.263, "beta": 113.63}, "sites": [["Am", "4e", 0, 0.1501, 0.25], ["B", "8f", 0.1404, 0.3096, 0.9984], ["B", "8f", 0.1947, 0.2004, 0.7053], ["O", "8f", 0.0518, 0.2232, 1.0011], ["O", "8f", 0.1317, 0.1959, 0.8039], ["O", "8f", 0.1538, 0.3542, 0.5138], ["O", "8f", 0.2167, 0.1409, 0.1691]], "relaxed_in": "r²SCAN", "starting_structure": "a guess, made by putting other elements into another crystal's structure, with its cell estimated from like compounds, by learned potentials and a fit to DFT's volumes"}, "values": {"curie_temperature_K": null}, "ground_state": {"method": "r²SCAN", "program": "dft", "energy_above_hull_meV_per_atom": 16, "magnetic_order": "ferromagnetic", "kind_of_order_is_decided_in_this_method": false}, "notes_on_the_results": {"notes": ["Because of the f moments of Am, none of the figures below is given as a value.", "They are fitted to E = −Σ J e·e over pairs of unit vectors, so a positive J favours parallel spins. There are 5 couplings, out to 7.3 Å, which take in those of longer bonds. Of the couplings, 1 is too small to tell from none, and taken as none. The fit has no separate term for one bond within that reach, at 6.59 Å, so its coupling is either missing or taken in by others. The fit misses the energies by 0.28 meV per spin, where those energies span 33 meV per spin. The spins are Am 5.0 μB, by the orders' net moments. Spin–orbit coupling is left out, and the functional describes the f moments of Am badly, so what follows may be far from the truth.", "The chief couplings in meV, each with the first atom's number of such neighbours: Am–Am +13.6 (2 at 3.85 Å), +0.8 (2 at 4.23 Å), +2.8 (2 at 4.69 Å), +0.41 (2 at 7.26 Å).", "All of one atom's couplings add up to: Am +35.2 meV.", "In the model this order is stable against every small turn, so no spiral, canting or other order lies lower.", "In a classical Monte Carlo (UppASD) it orders at 49 K, against 136 K in mean field. In one direction its order has next to no stiffness, since its layers or chains are hardly coupled or since couplings cancel, and a lone layer or chain of such spins never quite orders. So the Monte Carlo's figure is only an estimate: the temperature at which the order spreads across the finite sample that was simulated, or across one of its layers. Whether and where the real crystal orders would depend on its anisotropy and on quantum fluctuations, which are left out. The Curie–Weiss temperature is +136 K for these classical spins.", "Magnons, by UppASD's linear spin-wave theory without anisotropy: their band is 26 meV wide, and some spins twist almost freely, at least in one direction, so no stiffness is given for the long waves.", "The remaining notes are on the crystal's structure and ground state.", "The ground state's moments on americium are the spins alone, without the orbital moments that spin–orbit coupling brings. The real moments on americium, and their order, may be quite different, or they may vanish.", "The magnetic order is undecided, since the lowest states are too close to rank with confidence.", "The gap depends on the order: in r²SCAN and on the same k-points, another state, with opposed spins and no net moment, has a gap that is 0.06 eV wider."]}, "run_times": {"this_property": ["r²SCAN single point, 13 runs (spin-polarised): from 23 s (26 atoms, 80 k-points) to 2.0 min (52 atoms, 4×4×4 k-mesh) on 16 vCPUs (Intel Xeon), summing to 14 min.", "UppASD, classical Heisenberg Monte Carlo temperature scan with the model's ground state and spin waves (2 spins and 8 couplings per cell, supercells of some thousands of spins): 23 s on 16 vCPUs (Intel Xeon).", "Together these used 4.0 vCPU-hours."]}}